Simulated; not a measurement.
{"formula": "NiTiO3", "space_group": "R-3", "property": "relaxed structure and ground state", "method": {"name": "AM05", "program": "VASP 6.6.1", "in_general": "The crystal is relaxed with density functional theory in VASP, a plane-wave PAW code, using AM05, a GGA functional, with spin. DFT starts from a learned potential's guess (PET-MAD or PET-OMat) where that lies near the starting structure, and from the starting structure too where the guess goes far. A few collinear magnetic orders are tried wherever a moment survives, and the relaxation keeps the starting symmetry unless such an order lowers it. All this is at 0 K, for perfectly ordered crystals, without zero-point energy, spin–orbit coupling, a Hubbard U or long-range dispersion forces. VASP gives the energies, forces and stresses, and our own optimiser moves the atoms and the cell, with the stress corrected for the finite cutoff."}, "values": {"volume_Å3_per_atom": 9.79, "density_g_per_cm3": 5.24, "band_gap_eV": 0.81, "least_direct_gap_eV": 0.94, "magnetic_order": "antiferromagnetic", "net_spin_moment_μB_per_formula_unit": 0.0, "largest_atomic_spin_moment_μB": 1.43}, "structure": {"cell": {"a": 5, "c": 13.565}, "sites": [["Ni", "6c", 0, 0, 0.1522], ["Ti", "6c", 0, 0, 0.3556], ["O", "18f", 0.0103, 0.697, 0.2521]], "relaxed_in": "AM05", "starting_structure": "a measured one from the Crystallography Open Database", "before_relaxation": {"space_group": "R-3", "cell": {"a": 5.032, "c": 13.792}, "sites": [["Ni", "6c", 0, 0, 0.1494], ["Ti", "6c", 0, 0, 0.3555], ["O", "18f", 0.0178, 0.7027, 0.2545]]}}, "measured": ["Measured at an unlisted temperature: a = 5.032 Å and c = 13.792 Å (Liferovich and Mitchell, Physics and Chemistry of Minerals, 2005; COD 9007389). The relaxed volume is 2.9% smaller. In the measured cell, the relaxed fractional coordinates put every atom within 0.05 Å of its measured place."], "notes_on_the_results": {"notes": ["Relaxed NiTiO₃: space group R-3, 10 atoms in the primitive cell, 9.79 Å³ per atom, 5.24 g/cm³", "Neighbours: Ni has 6 O (3 at 2.02 and 3 at 2.05 Å) [NiO₆ octahedron, angles 81 to 99°]. Ti has 6 O (3 at 1.87 and 3 at 2.09 Å) [TiO₆ octahedron, uneven bonds, angles 80 to 103°]. O has 2 Ti at 1.87 and 2.09 Å and 2 Ni at 2.02 and 2.05 Å. The shortest Ni–Ti distance is 2.76 Å, Ni–Ni 2.91 Å and Ti–Ti 2.95 Å.", "Elemental O couldn't be calculated in AM05, so there is no formation energy.", "Magnetism: antiferromagnetic, with no net moment. Spins are parallel out to 2.91 Å, and opposed in all of the Ni–Ni pairs at 4.13 Å and in none at 5.00 Å. The spins form alternating (001) layers, 4.5 Å apart. The moments within atomic spheres, whose radii are about 0.4 of each atom's shortest bond and so grow with it, are Ni ±1.43, Ti ±0.06, O ±0.10 μB.", "This is the lowest state found from nine collinear starts. On the structure relaxed from parallel spins, rougher runs with fewer k-points give the states these energies in meV per Ni, by the share of Ni–Ni pairs that are opposed: this order (none at 2.92 Å and all at 4.13 Å), −18.4; all at 2.92 Å and none at 4.13 Å, −13.5; all at 2.92 Å and all at 4.13 Å, −12.5; 2/3 at 2.92 Å and none at 4.13 Å, −12.3; parallel, 0. With each relaxed and with the full k-points, this state lies 19.1 meV per Ni below parallel spins. The list leaves out further states, from −9.0 up.", "Band gap (AM05): 0.81 eV, indirect. The least direct gap is 0.94 eV. That is in the zone of the magnetic cell, which is twice as large as the crystal's primitive cell and folds its bands."]}, "run_times": {"this_calculation": ["VASP, AM05 single point, 7 runs (10 atoms): from 30 s (98 k-points, light settings) to 1.7 min (6×6×6 k-mesh, spin-polarised) on 16 vCPUs (AMD EPYC), summing to 5.6 min.", "VASP, AM05 single point, 7 runs (20 atoms, spin-polarised): from 64 s (49 k-points, light settings) to 3.2 min (64 k-points, light settings) on 32 vCPUs, summing to 15 min.", "The learned potential PET-OMat, finite-difference Hessian to precondition DFT's relaxation, 2 runs: 9 s (20 atoms) and 10 s (10 atoms) on 4 vCPUs (AMD EPYC).", "VASP, AM05 relaxation (10 atoms, 100 k-points, spin-polarised, 4 steps): 5.2 min on 16 vCPUs (AMD EPYC).", "VASP, AM05 relaxation (20 atoms, 50 k-points, spin-polarised, 3 steps): 4.0 min on 32 vCPUs (AMD EPYC).", "VASP, AM05 single point with band energies (20 atoms, 108 k-points, bands at 187 k-points, spin-polarised): 25 min on 32 vCPUs (AMD EPYC).", "Together these used 27 vCPU-hours."]}}